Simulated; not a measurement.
{"formula": "BaSnS3", "space_group": "Pnma", "property": "point defect", "of": {"defect": "Al on Sn's site"}, "method": {"name": "r²SCAN+rVV10 supercell at one k-point, searched from several starting structures in PBEsol, corrected for its size, and set against HSE06's band edges", "program": "VASP 6.6.1, with our DFT code for the band edges and the permittivity, and pydefect 0.10.1 for the correction", "known_error": "Twenty-four acceptors' levels were 0.26 eV from measured ones on average, and mostly too deep, and localised holes were up to 0.8 eV too deep; formation energies were 0.5 eV off for Schottky and Frenkel pairs, nearly all in halides, and a like calculation of neutral oxygen vacancies was 0.8 eV off."}, "notes": ["Charges from +1 to −1 were calculated, in a supercell of 80 atoms whose images lie 11.6 Å apart. There, at one mean-value k-point, away from Γ, VASP relaxed nine defect structures with PBEsol, and then, with r²SCAN+rVV10, the best at each charge that the defect held. A relaxation stops, often at its first step in the second functional, once it is predicted to gain under 4 meV more in the first or 8 meV in the second, and that gain is counted. One that runs out of steps may have up to 50 meV left. The size correction (after Kumagai and Oba) uses a static permittivity of 12 to 20 by axis.", "The remaining notes are on the crystal's structure and ground state.", "The gap in r²SCAN+rVV10 is typically 20 to 30% too narrow, by our tests."], "caution": "Some of these results are doubtful; see the notes after them.", "structure": {"cell": {"a": 8.533, "b": 3.933, "c": 14.56}, "sites": [["Ba", "4c", 0.0775, 0.25, 0.174], ["Sn", "4c", 0.3322, 0.25, 0.9427], ["S", "4c", 0.21, 0.25, 0.7903], ["S", "4c", 0.3387, 0.25, 0.5025], ["S", "4c", 0.4719, 0.25, 0.1011]], "relaxed_in": "r²SCAN+rVV10", "starting_structure": "a calculated one from the Materials Project"}, "values": {"host_band_gap_eV": 1.69, "stable_charges": [1, 0, -1], "transition_levels": [{"charges": "+1/0", "above_valence_band_eV": 0.46, "below_conduction_band_eV": 1.23}, {"charges": "0/-1", "above_valence_band_eV": 0.49, "below_conduction_band_eV": 1.2, "kind": "hole localised at the defect"}], "formation_energy_with_fermi_level_at_valence_band_top_eV": {"+1": 0.91, "0": 1.37, "-1": 1.86}, "formation_energy_with_fermi_level_in_mid_gap_eV": 1.02, "growth_for_these_energies": {"favours_the_defect": "most", "chemical_potentials_from_elements_at_0_K_eV": {"Al": -3.42, "Sn": -1.58}, "in_equilibrium_with": ["solid BaAl₂S₄ from OQMD", "solid Ba₂SnS₅ (structure by analogy)"]}, "unpaired_electrons": {"+1": 0, "0": 1, "-1": 0}}, "ground_state": {"method": "r²SCAN+rVV10", "program": "our DFT code", "energy_above_hull_meV_per_atom": 0, "magnetic_order": "none"}, "notes_on_the_results": {"notes": ["Aligned by the mean electrostatic potential, HSE06's valence-band top lies 0.37 eV below r²SCAN+rVV10's, and its conduction-band bottom 0.16 eV above r²SCAN+rVV10's, whose gap is 1.16 eV with the supercell's settings. These values leave out spin–orbit coupling, which hardly changes the ground state's gap. Unless it is said below, a deep level stays put while those edges move, so its depth changes by that edge's shift.", "At the level (0/−1) the hole is localised on and around one S (one with 1 Al, 3 Ba and 1 Sn neighbours). Its energy is taken from the orbital that it empties, in the distorted cell with that orbital filled, since r²SCAN would spread it out, and moves with the valence-band top from r²SCAN to HSE06. In our tests holes that spread this far over their neighbours came out 0.2 to 0.3 eV too deep in a cell of the usual size.", "At a charge of −1, it has 6 S at 2.30 to 2.57 Å, where Sn had 6 S at 2.45 to 2.66 Å. At a charge of +1, it has 6 S at 2.30 to 2.70 Å, where Sn had 6 S at 2.45 to 2.66 Å, and lies 0.5 Å off the site, and 2 S atoms have moved 0.7 to 0.9 Å towards the defect's site, and two S have formed a bond of 2.10 Å. At a charge of 0 the defect has the localised hole. 19% of its orbital is on one S, with 35% in all on five more S, up to 6.0 Å away. The first S's bond to Al, of 2.50 Å, lengthens by 0.07 Å, its bond to Sn, of 2.56 Å, lengthens by 0.04 Å, and its 3 bonds to Ba, of 3.19 to 3.27 Å, lengthen by between 0.00 and 0.09 Å.", "The following capture's numbers are only for information, and aren't settled, since the carrier is loosely trapped, and in GaN such a one's emission came out 0.8 eV too low. At a charge of 0 the defect can capture an electron from the conduction-band bottom, which frees 1.20 eV. The atoms then move, by 1.8 amu^½ Å in mass-weighted distance, and give 0.23 eV to phonons, so the emission peaks at 0.96 eV. Of that relaxation, 0.12 eV is the correction for the cell's size, mostly for the ions' polarisation beyond it. The motion and its forces are only those within the cell. By the forces that set off that motion, the phonons' mean energy is 27 meV, and so the Huang–Rhys factor is 8.5. That makes the band 0.19 eV wide at half its height in the cold, and 0.27 eV at 300 K. The two states' parabolas cross 0.99 eV up, which is the classical barrier to capture without light. Any error in HSE06's gap passes into these energies.", "Whether the perfect crystal traps a hole as deeply isn't known.", "The charge 0 is stable by only 0.01 eV, which is within this method's error, so it may not be stable at all. This Al has no valence electron left to give once the defect's charge is −1, so at +1 the further holes are on the host's atoms. Only the nearest neighbours are listed, so longer bonds may be left out."]}, "run_times": {"this_property": ["Our DFT code, r²SCAN single point, 2 runs (20 atoms): 16 s (20 k-points) and 21 s (84 k-points) on 4 vCPUs (AMD EPYC).", "Our DFT code, r²SCAN single point with band energies, 2 runs (20 atoms, 20 k-points): 7 s (bands at 25 k-points) and 12 s (bands at 46 k-points) on 16 vCPUs (AMD EPYC).", "Our DFT code, r²SCAN single point with band energies (20 atoms, 20 k-points, bands at 7 k-points): 9 s on 4 vCPUs (AMD EPYC).", "Our DFT code, HSE06 single point with band energies (20 atoms, 32 k-points, bands at 4 k-points): 2.7 min on 32 vCPUs (AMD EPYC).", "Our DFT code, r²SCAN single point with band energies (20 atoms, 42 k-points, bands at 4 k-points): 19 s on 4 vCPUs (AMD EPYC).", "Our DFT code, r²SCAN DFPT Γ-point phonons, permittivity and Born charges with their ground state (20 atoms, 48 k-points, further k-points of its own for the field's response): 87 s on 16 vCPUs (AMD EPYC).", "pydefect, finite-size charge corrections, 16 runs: 2 to 6 s each on 4 vCPUs (AMD EPYC), summing to 45 s.", "Its runs, timed or not, include those on the perfect crystal, and any on an element, but not those behind its hull of competing phases."]}}